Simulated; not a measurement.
{"film": "amorphous In₂O₃", "defect": "an oxygen vacancy", "series": "Oxygen vacancies in amorphous In₂O₃, from site to site", "method": "Plane-wave PAW DFT in our DFT code, at the one k-point (¼, ¼, ¼) and at the film's own fixed lattice. r²SCAN found the structures, with the middle of a smooth cutoff at 330 eV in the searches and then at 540 eV. HSE06, DD-PBE0 and HISS are single points at those structures, at 510 eV. DD-PBE0 has 1/ε∞ = 0.243 of exact exchange, by the film's calculated ε∞, and HISS is a double range-separated hybrid. An even number of electrons was relaxed without spin, and then tested for a lower magnetic state in r²SCAN, but in the hybrids only at saddles with a narrow gap. \"HSE06, relaxed\" is no single point, but has each structure converged again in HSE06. At each charge DFT relaxed starting structures about the site, and for a full shell that stayed there a learned potential proposed more. The lowest form at the site was taken, which needn't be the lowest in the cell. Where hops were searched, it then settled, step by step, into any lower minimum that it reaches with its electrons kept, either over less than 0.2 eV or, if that minimum is no hop away, by a way no higher than its lowest hop. Values are for the settled form unless they say otherwise. A vacancy lies at that O site of the perfect film which is left over when all O are matched to those by the least movement, so it can move while trapped electrons stay on some of the same metals. An ionised one often settles at another site, and its main level then includes that move. Annealing, which wasn't done, would let an ionised one find lower sites and the glass close up further about it, and so raise its levels. A formation energy has the Fermi level at the conduction edge, counts O from ½O₂ and H from ½H₂ at rest, and has Kumagai and Oba's correction for a charge's images. A level (q/q′) is the Fermi level at which those charges tie. Levels are counted from the same method's conduction edge in the perfect cell, with its atoms at rest, so a negative one is in the gap and a positive one in the band. That edge is at Γ, from a 2×2×2 mesh. Electrons that spread over more than a quarter of the atoms are the band's, and give no value. Atoms' shares and charges, lengths and harmonic wavenumbers are r²SCAN's. A free energy adds the ideal gas and three modes for each atom that comes or goes, and no other change in the film's vibrations or edges. To see whether the glass itself had relaxed, each full shell's form was undone, with any missing O put back in the best of up to 25 holes. A form one hop away wasn't, and may include such a gain. It's the end of one of the lowest few hops, and others may end lower. In, Ga and Zn count as bonded to O within 2.65, 2.35 and 2.5 Å, and to H within 2.45, 2.2 and 2.25. A bond to O is broken or made if it passes that by 0.15 Å on both sides. Coordinates are in Å from the O, the vacant site, the H or the middle of two H.", "film's_making": "The film is modelled by 7 cubic, periodic and stoichiometric cells of 180 atoms, with no surface and no hydrogen of their own. A learned potential cooled each from a melt, at 30 K/ps from 1,900 to 700 K, at no pressure. Most compositions were cooled more slowly, but those like this one then tend to crystallise. 5 more of this film's cells were dropped for beginning to crystallise. r²SCAN relaxed the cells to zero pressure, though a cube keeps a shear stress of about 1 GPa, and aged them: it put a vacancy (neutral, and +2) or a proton at each O, or a hydride beside each metal atom, relaxed, undid that and relaxed again, and kept any form that was over 0.04 eV lower with no O–O or metal–metal bond. A wider search can still find lower ones. A sputtered or ALD film isn't made so, and its structure may differ.", "known_errors": "At 34 sites r²SCAN's search was repeated with twice the effort and another seed. Of their 60 forms, 49 kept their energy within 0.05 eV. Seven came out lower, by up to 0.4 eV (about 30% of r²SCAN's gap), and four higher, by up to 0.75. Forms in five compositions were relaxed again in cells eight times as large, in r²SCAN at the lower cutoff and with no new search. Some bare vacancies then gave their electrons to the band, and fell by 0.4 to 1.5 eV (30% of r²SCAN's gap or more), so the small cell can hold forms that a film wouldn't. They were all three neutral ones whose filled level lay within 0.3 eV of the conduction edge, three of 13 from there to 0.7, and seven of nine at +1 within 0.6, but none of 13 deeper forms. With electrons kept at the defect, 39 levels moved by 0.05 eV (root mean square; 4% of that gap), and 81 formation energies by 0.06, but 20 others, in which more than five atoms move over 0.5 Å, by 0.18 (15%). At the same structures, 16 r²SCAN levels differed in VASP by 0.04 eV, and 40 formation energies by 0.07 (root mean squares; 3 and 5% of the gap). From each method's conduction edge, 29 levels lay on average 0.57 eV higher in r²SCAN than in the RPA with G₀W₀'s edge, and 0.40 higher in HSE06 (19 and 14% of G₀W₀'s gap). DD-PBE0's and HISS's differed from the RPA's by 2 and 5% of it (root mean squares), though their gaps are 17% wider. Where the ionised vacancy barely stays at its site, how far it settles depends on the search. ", "lab_check": "We found no measured thermodynamic level or formation energy of this defect in an amorphous film, so those and their trends with composition are unchecked. In crystalline ZnO, each method makes the vacancy deep, with no stable +1 charge, as is observed. Its filled level's depth there was 32% (1.0 eV) less than its absorption peak's energy in HSE06, which misses our bar of 0.8 eV, and 9 to 11% less in DD-PBE0 and HISS. With no bar set, 53 neutral vacancies' filled levels in amorphous InGaZnO₄ were compared with the mean optical depths of states in two sorts of transistor, which were put down to vacancies only by comparison with DFT. On average HSE06's were 17 and 31% too shallow, DD-PBE0's 36 and 13% too deep, and HISS's within 15%. HSE06's gap of amorphous InGaZnO₄ is 21% under measured ones, and DD-PBE0's and HISS's are 8 to 9% over.", "cell": {"atoms": "In72 O108", "side_Å": 13.46, "film's_density_g/cm³": 6.77}, "site": "cell 1, site 163 (In4), an O that was chosen at random, apart from its cell's others", "that_O_in_the_perfect_film": {"its_metals_(and_how_many_O_each_has)": "In at 2.08 Å (6 O), In at 2.09 Å (6 O), In at 2.21 Å (6 O), In at 2.23 Å (5 O)", "Bader_charge_e": -1.29, "electron's_potential_energy_over_the_mean_at_O_eV": 0.07, "atoms_within_3.5_Å_xyz": "O 0.00 0.00 0.00; In -1.10 -1.76 0.14; In 1.28 1.13 1.21; In -0.97 1.51 -1.29; In 1.46 -0.64 -1.56; O -2.51 0.14 -0.77; O 2.72 -0.12 0.12; O 0.78 2.60 -0.52; O 0.19 0.49 -2.74; O 0.18 -2.38 -1.53; O 0.54 -0.04 2.82; O -2.20 -1.87 1.96"}, "cell's_gap_eV": {"r²SCAN": 1.18, "HSE06": 2.13, "DD-PBE0": 2.75, "HISS": 3.08, "HSE06, relaxed": 2.22}, "calculated_static_permittivity_in_the_correction": 15.9, "charges": [{"charge": "+2", "starting_structures": "26, of which 5 went to another place or bonding", "has_settled_at_another_O_site": {"its_metals_(and_how_many_O_each_has)": "In at 2.07 Å (6 O), In at 2.08 Å (5 O), In at 2.12 Å (6 O)", "Bader_charge_e": -1.27, "electron's_potential_energy_over_the_mean_at_O_eV": 0.1}, "from_the_chosen_site_Å": 2.87, "film's_change": {"furthest_move": "O by 1.72 Å", "move_over_0.5_Å": "14 O and 4 In", "bonds_broken": "7 In–O", "bonds_made": "11 In–O"}, "atoms_within_3.5_Å_xyz": "O -0.56 0.11 1.39; O -0.69 -0.15 -1.56; In 0.84 -1.41 1.24; In -2.06 -0.17 0.04; In 0.69 1.39 -1.74; O -0.38 3.01 -0.55; O 2.27 2.07 -0.46; O 2.33 -0.06 2.11; O 2.04 -2.41 -0.16; O -0.70 -2.91 1.26; In -1.18 1.09 3.08", "formation_energy_eV": {"r²SCAN": 1.23, "HSE06": 1.24, "DD-PBE0": 1.79, "HISS": 2.26, "HSE06, relaxed": 1.33}, "of_which_the_images'_correction_in_r²SCAN_eV": 0.28, "formation_energy_at_the_chosen_site,_before_it_settles_eV": {"r²SCAN": 1.7, "HSE06": 1.75, "DD-PBE0": 2.3, "HISS": 2.83, "HSE06, relaxed": 1.81}}, {"charge": "+1", "starting_structures": "1, of which 1 gave electrons to the conduction band", "no_form": "r²SCAN found none here, and the hybrids weren't tried."}, {"charge": "0", "starting_structures": "53, of which 48 gave electrons to the conduction band and 5 went to another place or bonding", "no_form": "r²SCAN found none here, and the hybrids weren't tried."}], "level_(+2/0)_from_the_conduction_edge_eV": "None was found: in r²SCAN no starting structure held further electrons at the defect while that stayed at its site, so there it's a shallow donor.", "notes": ["At charge +2, the film doesn't go back once the defect is undone, but in r²SCAN stays 0.06 eV over where it began."], "note_on_the_runs": "A run of rough relaxations has up to four, with the time of all and the steps of the longest.", "run_times": ["rough r²SCAN relaxations of a search, in our DFT code, 28 runs (179 to 180 atoms): 94 to 713 s each on 8 vCPUs (AMD EPYC).", "relaxations with a learned potential, and not DFT (179 atoms): 8 s on one shared H100.", "rough r²SCAN relaxations of a search, in our DFT code, 9 runs (179 atoms): 133 to 2,788 s each on 4 vCPUs (AMD EPYC, Intel Xeon).", "r²SCAN relaxation and single point, in our DFT code, 3 runs (179 to 180 atoms): 264 to 348 s each on 8 vCPUs (AMD EPYC).", "single points in HSE06, DD-PBE0, HISS, with the search for lower states, in our DFT code, 3 runs (179 to 180 atoms): 39 to 55 s each on one H200.", "HSE06 relaxation and single point, in our DFT code, 3 runs (179 to 180 atoms): 20 to 23 s each on one H200.", "the molecule O₂ in each method, in our DFT code (2 atoms): 53 s on one H200.", "r²SCAN force constants by finite differences, in our DFT code (180 atoms): 238 s on 8 vCPUs (AMD EPYC).", "rough r²SCAN relaxations of a search, in our DFT code (180 atoms): 10 s on one H200.", "r²SCAN relaxation and single point, in our DFT code (180 atoms): 13 s on one H200.", "single points in r²SCAN, HSE06, DD-PBE0, HISS, with the search for lower states, in our DFT code (180 atoms): 135 s on one H200.", "single points in HSE06, with the search for lower states, in our DFT code (180 atoms): 39 s on one H200."]}